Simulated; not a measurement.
{"formula": "CaCuGe2O6", "space_group": "C2/c", "property": "phonon spectrum", "method": {"name": "harmonic phonons by finite displacements in r²SCAN", "program": "Our DFT code for the forces and phonopy 4.13 for the interpolation, with our own scripts for the force constants and sums", "known_error": "In our tests of r²SCAN, 11 of 136 crystals with a measured structure had an imaginary mode, and in 7 crystals whose lowest mode was at 20i to 73i cm⁻¹, VASP's lay within 9 cm⁻¹ of it."}, "notes": ["The force constants are from frozen waves at 6 distinct wavevectors, on a superlattice that is at least 10 Å across.", "The LO–TO splitting is from Born charges and ε∞ found by perturbation theory in our DFT code with PBEsol+U, on the crystal as relaxed in PBEsol+U, with a U of 7 eV on Cu, so the longitudinal modes and the highest frequency are less sure than the rest.", "The optical frequencies at Γ are without the shift of the longitudinal modes.", "The zone's boundary is listed only where a wave doubles the cell.", "The dispersion's lines are in the reciprocal axes of the conventional cell, and run from Γ up to the wave that doubles the primitive cell. A point with * is interpolated, which is least sure for the lowest branches, and can make a real mode imaginary. At ζ = 0 the longitudinal modes have their shift for that direction. A mode with * that lies below the lowest calculated one may be the interpolation's own error.", "A negative frequency is an imaginary one.", "Wavevectors q are in the reciprocal axes of the conventional cell.", "The remaining notes are on the crystal's structure and ground state.", "A real form can lie above another if it is made at high pressure or temperature. DFT can also misrank two forms, as r²SCAN puts rutile above anatase, and hcp Co above bcc.", "r²SCAN can choose the wrong magnetic order, or give one to a crystal that really has none."], "caution": "Some of these results are doubtful; see the notes after them.", "structure": {"cell": {"a": 10.281, "b": 9.068, "c": 5.373, "beta": 107.49}, "sites": [["Ca", "4e", 0, 0.197, 0.25], ["Cu", "4e", 0, 0.5955, 0.25], ["Ge", "8f", 0.2181, 0.0988, 0.7879], ["O", "8f", 0.105, 0.4055, 0.1171], ["O", "8f", 0.1422, 0.2623, 0.6626], ["O", "8f", 0.1428, 0.028, 0.0226]], "relaxed_in": "r²SCAN", "starting_structure": "a measured one from the Crystallography Open Database"}, "values": {"has_imaginary_modes": true, "most_imaginary_frequency_cm-1": -55, "most_imaginary_at": "q = (1, 0, 0)", "highest_frequency_cm-1": 866, "optical_frequencies_at_gamma_cm-1": [86, 96, 119, 126, 132, 135, 139, 140, 152, 170, 170, 177, 177, 189, 207, 207, 215, 229, 234, 247, 253, 256, 262, 272, 277, 279, 291, 301, 303, 324, 341, 343, 353, 373, 376, 397, 409, 429, 440, 467, 476, 486, 498, 506, 541, 716, 720, 730, 744, 750, 784, 789, 804, 806, 820, 838, 841], "highest_longitudinal_frequency_at_gamma_cm-1": 861, "frequencies_at_zone_boundary_cm-1": {"q = (1, 0, 0)": [-55, -46, 70, 86, 90, 93, 101, 130, 136, 139, 143, 150, 169, 169, 174, 181, 193, 197, 199, 207, 230, 234, 248, 251, 264, 269, 275, 282, 287, 290, 309, 313, 327, 344, 350, 366, 379, 387, 388, 409, 431, 435, 465, 485, 499, 500, 501, 549, 717, 719, 743, 756, 763, 764, 788, 794, 810, 835, 845, 866], "q = (1/2, 1/2, 0)": [45, 55, 70, 78, 98, 102, 115, 120, 128, 135, 144, 151, 158, 170, 175, 184, 196, 197, 204, 218, 228, 234, 242, 245, 259, 270, 276, 289, 290, 298, 299, 309, 324, 338, 368, 370, 374, 376, 400, 404, 431, 441, 471, 477, 485, 504, 513, 546, 717, 719, 744, 745, 766, 783, 785, 800, 820, 840, 840, 858], "q = (1/2, 1/2, 1/2)": [55, 83, 95, 103, 113, 117, 122, 133, 136, 145, 151, 161, 165, 176, 180, 187, 195, 196, 215, 215, 227, 235, 235, 249, 255, 259, 271, 279, 280, 283, 308, 313, 329, 330, 336, 338, 379, 385, 395, 433, 437, 447, 465, 480, 498, 518, 527, 527, 735, 741, 749, 753, 763, 779, 794, 804, 818, 820, 831, 834], "q = (1, 0, 1/2)": [55, 55, 101, 101, 118, 118, 136, 136, 140, 140, 147, 147, 161, 161, 185, 185, 197, 197, 217, 217, 229, 229, 247, 247, 258, 258, 271, 271, 286, 286, 297, 297, 324, 324, 356, 356, 387, 387, 400, 400, 440, 440, 475, 475, 494, 494, 537, 537, 743, 743, 750, 750, 760, 760, 804, 804, 815, 815, 834, 834], "q = (0, 0, 1/2)": [84, 84, 97, 97, 103, 103, 129, 129, 144, 144, 163, 163, 164, 164, 187, 187, 201, 201, 219, 219, 223, 223, 231, 231, 262, 262, 271, 271, 284, 284, 313, 313, 332, 332, 341, 341, 384, 384, 404, 404, 450, 450, 488, 488, 499, 499, 527, 527, 735, 735, 748, 748, 786, 786, 793, 793, 823, 823, 831, 831]}, "dispersion_cm-1": {"(ζ, 0, 0)": {"ζ = 0": [0, 0, 0, 86, 96, 122, 126, 132, 135, 139, 146, 152, 170, 170, 177, 177, 204, 207, 215, 226, 229, 237, 253, 253, 256, 262, 272, 277, 287, 291, 301, 303, 325, 343, 353, 365, 373, 376, 397, 409, 431, 440, 467, 476, 486, 506, 519, 541, 717, 720, 730, 744, 784, 789, 800, 804, 820, 838, 841, 842], "ζ = 1/2*": [-15, 48, 80, 91, 95, 101, 112, 119, 128, 150, 150, 153, 155, 168, 171, 173, 185, 198, 206, 222, 232, 245, 246, 250, 254, 265, 273, 285, 293, 296, 304, 311, 334, 338, 345, 365, 374, 385, 389, 410, 430, 437, 466, 482, 490, 505, 511, 546, 717, 720, 736, 749, 774, 778, 799, 801, 807, 837, 843, 858], "ζ = 1": [-55, -46, 70, 86, 90, 93, 101, 130, 136, 139, 143, 150, 169, 169, 174, 181, 193, 197, 199, 207, 230, 234, 248, 251, 264, 269, 275, 282, 287, 290, 309, 313, 327, 344, 350, 366, 379, 387, 388, 409, 431, 435, 465, 485, 499, 500, 501, 549, 717, 719, 743, 756, 763, 764, 788, 794, 810, 835, 845, 866]}, "(0, ζ, 0)": {"ζ = 0": [0, 0, 0, 86, 96, 119, 132, 132, 135, 139, 140, 152, 170, 177, 177, 182, 189, 207, 207, 215, 229, 233, 247, 253, 258, 262, 275, 277, 279, 291, 301, 316, 324, 341, 353, 373, 376, 397, 409, 421, 429, 440, 469, 476, 497, 498, 506, 541, 716, 720, 730, 750, 755, 784, 789, 806, 820, 838, 841, 861], "ζ = 1/2*": [-25, 47, 71, 75, 93, 96, 114, 114, 125, 139, 148, 165, 165, 169, 181, 188, 196, 200, 205, 215, 221, 226, 241, 254, 261, 266, 268, 281, 294, 299, 300, 306, 330, 337, 356, 367, 379, 387, 401, 415, 430, 440, 471, 477, 494, 498, 508, 547, 717, 719, 743, 750, 756, 775, 787, 801, 815, 838, 843, 865], "ζ = 5/6*": [-58, -23, 74, 81, 88, 99, 103, 125, 130, 142, 143, 153, 168, 173, 178, 179, 189, 197, 203, 206, 229, 232, 246, 253, 264, 268, 276, 278, 289, 291, 309, 312, 327, 346, 348, 366, 379, 387, 390, 410, 431, 435, 466, 484, 497, 499, 504, 549, 717, 719, 744, 756, 760, 764, 791, 793, 811, 835, 845, 866], "ζ = 1": [-55, -46, 70, 86, 90, 93, 101, 130, 136, 139, 143, 150, 169, 169, 174, 181, 193, 197, 199, 207, 230, 234, 248, 251, 264, 269, 275, 282, 287, 290, 309, 313, 327, 344, 350, 366, 379, 387, 388, 409, 431, 435, 465, 485, 499, 500, 501, 549, 717, 719, 743, 756, 763, 764, 788, 794, 810, 835, 845, 866]}, "(0, 0, ζ)": {"ζ = 0": [0, 0, 0, 86, 96, 119, 126, 132, 135, 139, 140, 152, 170, 170, 177, 177, 190, 207, 213, 215, 229, 234, 247, 253, 256, 262, 272, 277, 279, 291, 301, 303, 326, 343, 353, 373, 376, 390, 397, 409, 440, 467, 476, 486, 488, 503, 506, 541, 720, 730, 737, 744, 784, 788, 789, 804, 820, 827, 838, 841], "ζ = 1/4*": [47, 54, 90, 94, 111, 119, 125, 137, 138, 147, 150, 155, 157, 168, 174, 178, 180, 204, 213, 213, 220, 238, 238, 248, 255, 270, 273, 280, 281, 292, 300, 319, 327, 332, 340, 367, 373, 379, 400, 414, 443, 462, 478, 492, 496, 497, 514, 537, 730, 732, 741, 745, 783, 788, 789, 800, 819, 828, 835, 837], "ζ = 1/2": [84, 84, 97, 97, 103, 103, 129, 129, 144, 144, 163, 163, 164, 164, 187, 187, 201, 201, 219, 219, 223, 223, 231, 231, 262, 262, 271, 271, 284, 284, 313, 313, 332, 332, 341, 341, 384, 384, 404, 404, 450, 450, 488, 488, 499, 499, 527, 527, 735, 735, 748, 748, 786, 786, 793, 793, 823, 823, 831, 831]}}, "density_of_states": {"bin_width_cm-1": 50, "percent_of_modes": [1, 5, 11, 11, 10, 11, 8, 6, 5, 6, 5, 0, 0, 0, 6, 6, 7, 1], "percent_imaginary": 0.4}, "mean_frequency_cm-1": null, "zero_point_energy_meV_per_atom": null, "vibrational_entropy_J_per_K_mol_atoms": null, "isochoric_heat_capacity_J_per_K_mol_atoms": null}, "ground_state": {"method": "r²SCAN", "program": "our DFT code", "energy_above_hull_meV_per_atom": 49, "magnetic_order": "antiferromagnetic"}, "notes_on_the_results": {"notes": ["There are imaginary modes at 1 of the 6 wavevectors that were calculated. The lowest calculated mode is 55i cm⁻¹ at the zone-boundary point q = (1, 0, 0). It has 52% of its kinetic energy on O, 25% on Ge and 16% on Ca. O moves furthest. So the crystal would distort at 0 K, unless zero-point motion prevents it. Heat can make such a structure stable, which harmonic phonons can't show.", "The sums over the modes don't count as values, since they need every mode to be real. With every imaginary mode, which is 0.4% of all, taken as a real one of the same size, the sums over the zone give a mean frequency of 372 cm⁻¹, a zero-point energy of 69.1 meV per atom, and at 298 K an entropy of 19.9 and a heat capacity of 18.7 J/(K·mol of atoms). The lowest gap in the spectrum runs from 549 to 716 cm⁻¹.", "The forces are those of its calculated antiferromagnetic order at 0 K.", "The remaining notes are on the crystal's structure and ground state.", "Another structure of this formula, a measured one (COD 2100248) in space group P2_1/c, lies 12 meV per atom below the crystal.", "Without a U, the gap in r²SCAN of a compound with moments on an open d shell can be several times too narrow."]}, "run_times": {"this_property": ["Our DFT code, r²SCAN single point, 139 runs (spin-polarised): from 47 s (20 atoms, 240 k-points) to 3.8 min (40 atoms, 120 k-points) on 16 vCPUs (AMD EPYC), summing to 4.7 h.", "Our DFT code, PBEsol+U single point, 4 runs (20 atoms, spin-polarised): from 16 s (24 k-points, light settings) to 29 s (45 k-points) on 4 vCPUs (AMD EPYC), summing to 89 s.", "Our DFT code, PBEsol+U single point (20 atoms, 168 k-points, spin-polarised): 27 s on 16 vCPUs (AMD EPYC).", "Our DFT code, PBEsol+U search for the lowest filling of the orbitals, 2 runs (20 atoms, 12 k-points, spin-polarised, light settings): 17 to 35 s each on 4 vCPUs (AMD EPYC).", "Our DFT code, PBEsol+U relaxation (20 atoms, 45 k-points, spin-polarised, 7 steps): 26 s on 16 vCPUs (AMD EPYC).", "Our DFT code, PBEsol+U single point with band energies, 3 runs (20 atoms, 168 k-points, spin-polarised): from 25 s (bands at 17 k-points) to 48 s (bands at 88 k-points) on 16 vCPUs (AMD EPYC), summing to 1.8 min.", "Our DFT code, PBEsol+U DFPT permittivity and Born charges with their ground state (20 atoms, 60 k-points, further k-points of its own for the field's response, spin-polarised): 63 s on 16 vCPUs (AMD EPYC).", "phonopy, phonon spectrum and thermal properties from given force constants (20 atoms): 6 s on 4 vCPUs (AMD EPYC).", "phonopy, phonon density of states from given force constants (20 atoms): 3 s on 4 vCPUs (AMD EPYC).", "phonopy, phonon dispersion from given force constants (20 atoms): 2 s on 4 vCPUs (AMD EPYC).", "Together these used 77 vCPU-hours."]}}